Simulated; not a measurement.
{"material": "amorphous In₃₉Ga₃₂Sn₂₉ oxide", "family": "amorphous oxide semiconductors", "design": {"base": "In", "second": "Sn", "second_percent": 29, "third": "Ga", "third_percent": 32, "fourth": null, "fourth_percent": 0}, "nominal_atomic_percent": {"Ga": 12.1, "In": 14.74, "O": 62.19, "Sn": 10.96}, "method": "One cell of this glass, which learned potentials quenched from the melt and DFT then relaxed. One cell's values scatter about the glass's. Springs kept the hot anions from pairing. So fast a quench leaves more disorder than a real glass has, and the composition may really crystallise or unmix. VASP then calculated the cells in r²SCAN+rVV10 at one k-point, without spin. A cell counts as relaxed if no force is over 0.15 eV/Å. A learned potential proposes how the ions follow a strain or a field, and directions in which it slides are pinned. That can leave one cell's modulus a fifth too high. The moduli are Voigt's averages, an upper bound. Neighbours are counted within 1.32 times the cation's usual distance to its three nearest anions, and their means are over the cations. The mean bond length averages each kind of bond's median. The formation energy is from the elements' crystals and molecules, whose runs had their own cutoff and k-meshes, with no correction. The electrons' responses are plain r²SCAN's. The spectrum is of independent electrons on a finer mesh, with the empty bands raised by HSE06's shift. Tauc's line is fitted where α is 30,000 to 200,000 per cm, and no gap is given where it ends well below the cells' lowest transitions. The index is at 633 nm, from ε∞ in a finite field, with that spectrum's dispersion.", "check_against_measurements": {"summary": "Against measurements on dense films and bulk glasses of oxides and oxynitrides, this method's mean error, and its root-mean-square error in a change, were: density 1% low and 5% (45 cases); Young's modulus 18% low and 21% (29 cases); index 1% high and 3% (34 cases); dielectric constant κ 3% low and 37% (76 cases); Tauc gap 13% low and 23% (31 cases, and 1 with no value). Over amorphous materials of all sorts, they were 1% high and 2% for 50 bond lengths, and 1% high and 13% for 53 coordination numbers. No formation energy or thermal conductivity was compared.", "properties": {"density": {"bar": "met", "least_change_taken_as_resolved": "12%"}, "Young's modulus": {"bar": "missed, with an error in a change of 21% (23% among films), against a bar of 11% and 64% for predicting no change", "least_change_taken_as_resolved": "26%"}, "refractive index": {"bar": "missed, with an error in a change of 4.1% among films, against a bar of 3.5% and 19% for predicting no change", "least_change_taken_as_resolved": "7%"}, "dielectric constant κ": {"bar": "missed, with an error in a change of 37% (45% among films), against a bar of 15% and 90% for predicting no change", "least_change_taken_as_resolved": "57%"}, "mean bond length": {"bar": "missed, with an error in a change of 2.7% among films, against a bar of 2% and 22% for predicting no change", "least_change_taken_as_resolved": "4%"}, "mean coordination number": {"bar": "missed, with an error in a change of 13% (15% among films), against a bar of 10% and 69% for predicting no change", "least_change_taken_as_resolved": "17%"}}}, "atoms_in_the_cell": {"Ga": 11, "In": 15, "O": 61, "Sn": 11}, "density_g_per_cm3": 6.427, "youngs_modulus_gpa": 121.273, "mean_coordination": 5.486, "mean_bond_length_angstrom": 2.072, "formation_energy_ev_per_atom": -1.841, "bulk_modulus_gpa": 112.673, "shear_modulus_gpa": 45.915, "failures": [], "structure_from_the_learned_potential": {"cubic_cell_side_angstrom": 10.729, "positions_angstrom": {"Ga": [[8.569, 7.558, 1.191], [10.265, 8.151, 7.244], [2.368, 5.38, 3.999], [4.826, 7.831, 7.567], [5.268, 4.887, 7.696], [7.485, 4.136, 4.947], [1.261, 4.227, 1.284], [6.529, 9.634, 2.343], [4.627, 3.933, 4.506], [4.58, 0.589, 4.722], [0.257, 6.245, 9.627]], "In": [[10.108, 0.581, 8.399], [9.648, 10.617, 0.763], [7.52, 2.39, 7.907], [2.068, 9.559, 6.172], [10.208, 3.897, 7.425], [2.005, 5.88, 7.009], [2.469, 10.202, 10.237], [7.751, 6.568, 9.327], [4.617, 0.201, 7.731], [6.133, 5.26, 1.764], [8.939, 3.791, 0.077], [2.071, 10.004, 2.976], [0.839, 7.442, 1.606], [7.449, 7.618, 6.158], [2.151, 2.761, 8.992]], "O": [[1.253, 5.76, 0.374], [9.332, 2.559, 9.068], [0.811, 5.887, 3.204], [0.524, 0.338, 10.164], [3.056, 0.847, 6.04], [3.72, 9.692, 4.393], [2.883, 7.875, 2.541], [9.511, 7.305, 2.869], [0.822, 7.227, 8.167], [8.47, 0.768, 7.025], [5.39, 7.87, 5.743], [0.199, 9.513, 2.066], [4.656, 9.277, 10.367], [7.673, 2.241, 4.263], [5.506, 8.102, 2.499], [0.165, 5.346, 6.045], [8.329, 9.31, 2.056], [10.386, 3.389, 1.533], [3.286, 0.98, 9.111], [3.071, 0.193, 1.449], [7.826, 6.007, 4.95], [8.925, 4.302, 3.584], [3.894, 6.189, 7.751], [0.892, 2.149, 7.338], [0.939, 9.322, 4.52], [4.096, 3.568, 8.673], [0.295, 9.823, 7.27], [4.286, 5.651, 3.664], [9.403, 5.25, 9.272], [6.178, 3.87, 3.259], [3.429, 9.125, 7.603], [4.794, 2.481, 1.207], [7.781, 9.24, 4.8], [2.235, 8.242, 0.085], [10.716, 2.927, 4.929], [2.787, 4.034, 5.385], [6.031, 9.317, 8.064], [8.549, 10.501, 9.749], [6.151, 0.317, 3.513], [4.758, 5.984, 0.478], [5.814, 0.801, 6.087], [6.974, 3.292, 0.654], [7.937, 5.782, 0.845], [8.341, 3.721, 6.57], [2.461, 3.973, 2.656], [9.842, 7.757, 5.448], [2.576, 6.946, 5.221], [6.382, 0.18, 0.985], [8.601, 7.893, 7.884], [8.655, 1.532, 1.813], [1.647, 1.383, 3.466], [6.091, 1.23, 9.073], [2.143, 2.857, 0.346], [4.214, 2.179, 3.831], [6.322, 6.516, 7.843], [9.506, 0.419, 4.181], [6.569, 4.05, 8.893], [5.716, 4.125, 5.978], [7.17, 8.089, 10.676], [10.054, 7.569, 0.054], [1.183, 4.595, 8.554]], "Sn": [[9.715, 9.15, 3.855], [5.353, 2.859, 10.052], [6.628, 1.95, 2.24], [6.632, 9.907, 9.918], [7.698, 0.462, 5.231], [3.004, 2.107, 2.061], [4.215, 7.672, 4.169], [9.846, 5.921, 4.397], [1.74, 2.237, 5.389], [9.683, 2.418, 3.338], [4.08, 7.789, 0.821]]}}, "structure_relaxed_by_dft": {"cubic_cell_side_angstrom": 10.722, "positions_angstrom": {"Ga": [[8.567, 7.554, 1.188], [10.252, 8.152, 7.248], [2.368, 5.379, 3.995], [4.816, 7.835, 7.574], [5.258, 4.886, 7.69], [7.471, 4.128, 4.945], [1.261, 4.23, 1.297], [6.526, 9.612, 2.34], [4.62, 3.919, 4.502], [4.58, 0.584, 4.714], [0.271, 6.235, 9.616]], "In": [[10.105, 0.594, 8.397], [9.65, 10.615, 0.76], [7.509, 2.389, 7.902], [2.064, 9.547, 6.177], [10.199, 3.899, 7.422], [2.0, 5.876, 6.994], [2.473, 10.188, 10.212], [7.732, 6.541, 9.323], [4.616, 0.223, 7.726], [6.128, 5.301, 1.811], [8.931, 3.788, 0.083], [2.064, 10.0, 2.97], [0.846, 7.437, 1.603], [7.434, 7.62, 6.158], [2.152, 2.763, 8.987]], "O": [[1.28, 5.759, 0.373], [9.327, 2.559, 9.06], [0.803, 5.863, 3.187], [0.534, 0.341, 10.158], [3.053, 0.841, 6.033], [3.716, 9.68, 4.379], [2.882, 7.863, 2.527], [9.509, 7.302, 2.872], [0.834, 7.231, 8.155], [8.465, 0.761, 7.023], [5.378, 7.883, 5.739], [0.204, 9.507, 2.061], [4.66, 9.261, 10.359], [7.675, 2.235, 4.264], [5.516, 8.06, 2.491], [0.16, 5.347, 6.035], [8.334, 9.309, 2.053], [10.379, 3.384, 1.538], [3.285, 0.989, 9.106], [3.076, 0.182, 1.443], [7.794, 6.009, 4.935], [8.918, 4.295, 3.58], [3.876, 6.189, 7.749], [0.896, 2.145, 7.333], [0.935, 9.326, 4.525], [4.096, 3.575, 8.676], [0.292, 9.829, 7.266], [4.304, 5.654, 3.664], [9.397, 5.245, 9.271], [6.168, 3.859, 3.261], [3.419, 9.134, 7.619], [4.791, 2.462, 1.205], [7.77, 9.234, 4.79], [2.229, 8.225, 0.057], [10.702, 2.931, 4.935], [2.783, 4.031, 5.391], [6.029, 9.328, 8.05], [8.55, 10.495, 9.742], [6.144, 0.309, 3.507], [4.755, 5.957, 0.474], [5.814, 0.818, 6.085], [6.976, 3.289, 0.663], [7.929, 5.774, 0.869], [8.332, 3.722, 6.572], [2.49, 3.974, 2.653], [9.828, 7.753, 5.448], [2.574, 6.947, 5.206], [6.38, 0.173, 0.979], [8.589, 7.871, 7.891], [8.652, 1.523, 1.813], [1.625, 1.389, 3.453], [6.088, 1.249, 9.077], [2.129, 2.847, 0.346], [4.197, 2.17, 3.826], [6.31, 6.52, 7.831], [9.505, 0.418, 4.185], [6.58, 4.072, 8.896], [5.703, 4.1, 5.987], [7.165, 8.079, 10.66], [10.058, 7.565, 0.053], [1.184, 4.597, 8.55]], "Sn": [[9.709, 9.145, 3.855], [5.362, 2.884, 10.057], [6.627, 1.941, 2.23], [6.634, 9.903, 9.905], [7.693, 0.46, 5.232], [3.0, 2.098, 2.048], [4.216, 7.67, 4.159], [9.828, 5.916, 4.391], [1.734, 2.234, 5.385], [9.681, 2.41, 3.34], [4.067, 7.765, 0.796]]}}, "run_times": ["melt and quench on the learned potential PET-MAD-S 1.6 (with VASP's single points, to correct its pressure), 6 runs (98 to 103 atoms): 2,597 to 5,081 s each on 16 vCPUs (AMD EPYC, Intel Xeon).", "r²SCAN+rVV10 relaxation in VASP, 6 runs (98 to 103 atoms): 790 to 5,753 s each on 16 vCPUs (AMD EPYC, Intel Xeon).", "r²SCAN response to a field in VASP, 4 runs (98 to 103 atoms): 1,329 to 4,481 s each on 16 vCPUs (AMD EPYC, Intel Xeon).", "r²SCAN+rVV10 force constants in VASP, 4 runs (98 to 103 atoms): 1,338 to 2,199 s each on 16 vCPUs (AMD EPYC).", "r²SCAN+rVV10 elastic constants in VASP, 6 runs (98 to 103 atoms): 2,653 to 3,539 s each on 16 vCPUs (AMD EPYC, Intel Xeon).", "HSE06 levels in VASP, 4 runs (98 to 103 atoms): 208 to 434 s each on 16 vCPUs (AMD EPYC, Intel Xeon).", "r²SCAN optical spectrum in VASP, 4 runs (98 to 103 atoms): 1,878 to 2,236 s each on 16 vCPUs (AMD EPYC)."]}